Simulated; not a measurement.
{"series": "Fluorite oxides with 2 Nb on cation sites and 2 N on anion sites, in a cell of 32 formula units, stress-free", "what_changes": "the host", "about": "These values are gathered from the members' own records, and the series may have further members that aren't given here. A pair of members is compared in the methods that have both. The methods disagree on it if two put it in opposite orders, each by more than any stated margin, and it's otherwise too close to tell if one is within that margin. Signs are counted likewise. A percentage is null where the mean size is within the margin. Agreement between methods doesn't show that they're right.", "quantities": [{"quantity": "the monoclinic (P2₁/c) phase's energy over the polar phase's, in meV per formula unit", "methods_and_checks": ["DFT, from structures that the learned potential PET-MAD proposed. Each semilocal functional has its own relaxations, and any other method is a single point on those of r²SCAN+rVV10. The nearest checks against measurements follow, for r²SCAN+rVV10. The tetragonal phase's energy over the monoclinic's at 0 K, against the heats of that change in hot HfO2 and ZrO2: 28% too high on 2 values (mark 30%); the change is 98% off. This missed our marks. Whether the dopants with which one lab found a high remanent polarisation (Y, La, Sr, Ba, Nd, Sm and Er) favour polar over monoclinic HfO2, at 6.25%, more than those with a low one (Al, Ga, In, Mg, Co and Ni): 42 of 42 pairs go the right way. This met our marks. The order within either group wasn't tested. Which way HfO2's phases move with more Y, Sr, Ba, Mg or Ce, against experiment: 5 of 6 go the right way. This met our marks. The wrong one is Mg's."], "members": [{"member": "Hf0.5Zr0.5O2", "r²SCAN+rVV10": -45.2, "r²SCAN": -62.0, "PBEsol": -63.4, "LDA": -51.8, "HSE06": -73.3}, {"member": "HfO2", "r²SCAN+rVV10": -52.7, "r²SCAN": -69.6, "PBEsol": -69.3, "LDA": -59.1, "HSE06": -77.5}, {"member": "ZrO2", "r²SCAN+rVV10": -40.3, "r²SCAN": -56.1, "PBEsol": -59.1, "LDA": -46.9, "HSE06": -68.5}], "agreement": {"margin": 2.0, "all methods": {"on_each_member's_sign": {"agree": 3, "disagree": 0}, "on_each_pair's_order": {"agree": 3, "disagree": 0}}, "r²SCAN against r²SCAN+rVV10": {"on_each_member's_sign": {"agree": 3, "disagree": 0}, "on_each_pair's_order": {"agree": 3, "disagree": 0}, "mean_difference": -16.5, "mean_absolute_difference_as_percent_of_the_mean_size": 35.8, "mean_absolute_difference_in_changes_between_members_as_percent_of_their_mean_size": 8.9}, "PBEsol against r²SCAN+rVV10": {"on_each_member's_sign": {"agree": 3, "disagree": 0}, "on_each_pair's_order": {"agree": 3, "disagree": 0}, "mean_difference": -17.9, "mean_absolute_difference_as_percent_of_the_mean_size": 38.8, "mean_absolute_difference_in_changes_between_members_as_percent_of_their_mean_size": 17.7}, "LDA against r²SCAN+rVV10": {"on_each_member's_sign": {"agree": 3, "disagree": 0}, "on_each_pair's_order": {"agree": 3, "disagree": 0}, "mean_difference": -6.53, "mean_absolute_difference_as_percent_of_the_mean_size": 14.2, "mean_absolute_difference_in_changes_between_members_as_percent_of_their_mean_size": 1.6}, "HSE06 against r²SCAN+rVV10": {"on_each_member's_sign": {"agree": 3, "disagree": 0}, "on_each_pair's_order": {"agree": 3, "disagree": 0}, "mean_difference": -27.0, "mean_absolute_difference_as_percent_of_the_mean_size": 58.7, "mean_absolute_difference_in_changes_between_members_as_percent_of_their_mean_size": 27.4}}}, {"quantity": "the tetragonal (P4₂/nmc) phase's energy over the polar phase's, in meV per formula unit", "methods_and_checks": ["DFT, from structures that the learned potential PET-MAD proposed. Each semilocal functional has its own relaxations, and any other method is a single point on those of r²SCAN+rVV10. The nearest checks against measurements follow, for r²SCAN+rVV10. The tetragonal phase's energy over the monoclinic's at 0 K, against the heats of that change in hot HfO2 and ZrO2: 28% too high on 2 values (mark 30%); the change is 98% off. This missed our marks. Whether the dopants with which one lab found a high remanent polarisation (Y, La, Sr, Ba, Nd, Sm and Er) favour polar over monoclinic HfO2, at 6.25%, more than those with a low one (Al, Ga, In, Mg, Co and Ni): 42 of 42 pairs go the right way. This met our marks. The order within either group wasn't tested. Which way HfO2's phases move with more Y, Sr, Ba, Mg or Ce, against experiment: 5 of 6 go the right way. This met our marks. The wrong one is Mg's."], "members": [{"member": "Hf0.5Zr0.5O2", "note": "Its own record lists a doubt. Of the Hf and Zr that could have eight bonds in the tetragonal cell, fewer keep them in r²SCAN (53%) than in r²SCAN+rVV10 (97%). So that cell has distorted there, and part of the difference between the functionals is one of structure.", "r²SCAN+rVV10": 45.1, "PBEsol": 44.6, "LDA": 36.6, "HSE06": 43.5}, {"member": "HfO2", "note": "Its own record lists a doubt. Of the Hf and Zr that could have eight bonds in the tetragonal cell, fewer keep them in r²SCAN (30%) and PBEsol (30%) than in r²SCAN+rVV10 (90%). So that cell has distorted there, and part of the difference between the functionals is one of structure.", "r²SCAN+rVV10": 70.3, "PBEsol": 63.7, "LDA": 62.1, "HSE06": 63.6}, {"member": "ZrO2", "r²SCAN+rVV10": 22.0, "r²SCAN": 24.0, "PBEsol": 23.7, "LDA": 10.8, "HSE06": 25.4}]}, {"quantity": "the polar phase's gap, in eV", "methods_and_checks": ["DFT, from structures that the learned potential PET-MAD proposed. Each semilocal functional has its own relaxations, and any other method is a single point on those of r²SCAN+rVV10. The gap counts a defect's level. The nearest checks against measurements follow. The HSE06 gap, against a film of Hf0.5Zr0.5O2: 6% too high on 1 value (mark 10%). This met our marks."], "members": [{"member": "Hf0.5Zr0.5O2", "r²SCAN+rVV10": 3.55, "r²SCAN": 3.57, "PBEsol": 3.14, "LDA": 3.13, "HSE06": 4.54}, {"member": "HfO2", "r²SCAN+rVV10": 3.56, "r²SCAN": 3.58, "PBEsol": 3.16, "LDA": 3.15, "HSE06": 4.56}, {"member": "ZrO2", "r²SCAN+rVV10": 3.52, "r²SCAN": 3.55, "PBEsol": 3.11, "LDA": 3.11, "HSE06": 4.49}], "agreement": {"margin": 0.03, "all methods": {"on_each_member's_sign": {"agree": 3, "disagree": 0}, "on_each_pair's_order": {"agree": 0, "disagree": 0, "too_close_to_tell": 3}}, "r²SCAN against r²SCAN+rVV10": {"on_each_member's_sign": {"agree": 3, "disagree": 0}, "on_each_pair's_order": {"agree": 0, "disagree": 0, "too_close_to_tell": 3}, "mean_difference": 0.0233, "mean_absolute_difference_as_percent_of_the_mean_size": 0.7, "mean_absolute_difference_in_changes_between_members_as_percent_of_their_mean_size": null}, "PBEsol against r²SCAN+rVV10": {"on_each_member's_sign": {"agree": 3, "disagree": 0}, "on_each_pair's_order": {"agree": 1, "disagree": 0, "too_close_to_tell": 2}, "mean_difference": -0.407, "mean_absolute_difference_as_percent_of_the_mean_size": 11.5, "mean_absolute_difference_in_changes_between_members_as_percent_of_their_mean_size": null}, "LDA against r²SCAN+rVV10": {"on_each_member's_sign": {"agree": 3, "disagree": 0}, "on_each_pair's_order": {"agree": 1, "disagree": 0, "too_close_to_tell": 2}, "mean_difference": -0.413, "mean_absolute_difference_as_percent_of_the_mean_size": 11.7, "mean_absolute_difference_in_changes_between_members_as_percent_of_their_mean_size": null}, "HSE06 against r²SCAN+rVV10": {"on_each_member's_sign": {"agree": 3, "disagree": 0}, "on_each_pair's_order": {"agree": 1, "disagree": 0, "too_close_to_tell": 2}, "mean_difference": 0.987, "mean_absolute_difference_as_percent_of_the_mean_size": 27.8, "mean_absolute_difference_in_changes_between_members_as_percent_of_their_mean_size": null}}}, {"quantity": "the barrier to uniform reversal by the tetragonal structure, in meV per formula unit", "methods_and_checks": ["DFT, from structures that the learned potential PET-MAD proposed. Each semilocal functional has its own relaxations, and any other method is a single point on those of r²SCAN+rVV10. A barrier is its top over the starting state, so it leaves out the larger climb from any lower structure on the way. Barriers have no measured values. The nearest checks against measurements follow, for r²SCAN+rVV10. The steepest slope of a uniform reversal's energy against its polarisation, on the route where it's least, against the coercive fields along c of (111) HfO2 films with Ce, Y or Zr: 7.7 times as large on 5 values (mark 50%). This missed our marks. Films switch by nuclei and moving walls."], "members": [{"member": "Hf0.5Zr0.5O2", "r²SCAN+rVV10": 52.9, "r²SCAN": 56.0, "PBEsol": 51.4, "LDA": 51.6, "HSE06": 49.4}, {"member": "HfO2", "r²SCAN+rVV10": 76.3, "r²SCAN": 72.5, "PBEsol": 73.5, "LDA": 75.5, "HSE06": 67.6}, {"member": "ZrO2", "r²SCAN+rVV10": 36.5, "r²SCAN": 35.0, "PBEsol": 37.0, "LDA": 36.5, "HSE06": 35.2}], "agreement": {"margin": 2.0, "all methods": {"on_each_member's_sign": {"agree": 3, "disagree": 0}, "on_each_pair's_order": {"agree": 3, "disagree": 0}}, "r²SCAN against r²SCAN+rVV10": {"on_each_member's_sign": {"agree": 3, "disagree": 0}, "on_each_pair's_order": {"agree": 3, "disagree": 0}, "mean_difference": -0.733, "mean_absolute_difference_as_percent_of_the_mean_size": 5.1, "mean_absolute_difference_in_changes_between_members_as_percent_of_their_mean_size": 17.3}, "PBEsol against r²SCAN+rVV10": {"on_each_member's_sign": {"agree": 3, "disagree": 0}, "on_each_pair's_order": {"agree": 3, "disagree": 0}, "mean_difference": -1.27, "mean_absolute_difference_as_percent_of_the_mean_size": 2.9, "mean_absolute_difference_in_changes_between_members_as_percent_of_their_mean_size": 8.3}, "LDA against r²SCAN+rVV10": {"on_each_member's_sign": {"agree": 3, "disagree": 0}, "on_each_pair's_order": {"agree": 3, "disagree": 0}, "mean_difference": -0.7, "mean_absolute_difference_as_percent_of_the_mean_size": 1.3, "mean_absolute_difference_in_changes_between_members_as_percent_of_their_mean_size": 3.3}, "HSE06 against r²SCAN+rVV10": {"on_each_member's_sign": {"agree": 3, "disagree": 0}, "on_each_pair's_order": {"agree": 3, "disagree": 0}, "mean_difference": -4.5, "mean_absolute_difference_as_percent_of_the_mean_size": 8.1, "mean_absolute_difference_in_changes_between_members_as_percent_of_their_mean_size": 18.6}}}, {"quantity": "the barrier to uniform reversal across the cation planes, in meV per formula unit", "methods_and_checks": ["DFT, from structures that the learned potential PET-MAD proposed. Each semilocal functional has its own relaxations, and any other method is a single point on those of r²SCAN+rVV10. A barrier is its top over the starting state, so it leaves out the larger climb from any lower structure on the way. Barriers have no measured values. The nearest checks against measurements follow, for r²SCAN+rVV10. The steepest slope of a uniform reversal's energy against its polarisation, on the route where it's least, against the coercive fields along c of (111) HfO2 films with Ce, Y or Zr: 7.7 times as large on 5 values (mark 50%). This missed our marks. Films switch by nuclei and moving walls."], "members": [{"member": "Hf0.5Zr0.5O2", "r²SCAN+rVV10": 145.1, "r²SCAN": 156.9, "PBEsol": 147.8, "LDA": 146.6, "HSE06": 174.9}, {"member": "HfO2", "r²SCAN+rVV10": 162.4, "r²SCAN": 174.6, "PBEsol": 163.4, "LDA": 161.7, "HSE06": 190.9}, {"member": "ZrO2", "r²SCAN+rVV10": 126.9, "r²SCAN": 138.6, "PBEsol": 131.2, "LDA": 130.0, "HSE06": 158.1}], "agreement": {"margin": 2.0, "all methods": {"on_each_member's_sign": {"agree": 3, "disagree": 0}, "on_each_pair's_order": {"agree": 3, "disagree": 0}}, "r²SCAN against r²SCAN+rVV10": {"on_each_member's_sign": {"agree": 3, "disagree": 0}, "on_each_pair's_order": {"agree": 3, "disagree": 0}, "mean_difference": 11.9, "mean_absolute_difference_as_percent_of_the_mean_size": 8.2, "mean_absolute_difference_in_changes_between_members_as_percent_of_their_mean_size": 1.4}, "PBEsol against r²SCAN+rVV10": {"on_each_member's_sign": {"agree": 3, "disagree": 0}, "on_each_pair's_order": {"agree": 3, "disagree": 0}, "mean_difference": 2.67, "mean_absolute_difference_as_percent_of_the_mean_size": 1.8, "mean_absolute_difference_in_changes_between_members_as_percent_of_their_mean_size": 9.3}, "LDA against r²SCAN+rVV10": {"on_each_member's_sign": {"agree": 3, "disagree": 0}, "on_each_pair's_order": {"agree": 3, "disagree": 0}, "mean_difference": 1.3, "mean_absolute_difference_as_percent_of_the_mean_size": 1.2, "mean_absolute_difference_in_changes_between_members_as_percent_of_their_mean_size": 10.7}, "HSE06 against r²SCAN+rVV10": {"on_each_member's_sign": {"agree": 3, "disagree": 0}, "on_each_pair's_order": {"agree": 3, "disagree": 0}, "mean_difference": 29.8, "mean_absolute_difference_as_percent_of_the_mean_size": 20.6, "mean_absolute_difference_in_changes_between_members_as_percent_of_their_mean_size": 7.6}}}, {"quantity": "the barrier on the lowest free path found, in meV per formula unit", "methods_and_checks": ["DFT, from structures that the learned potential PET-MAD proposed. Each semilocal functional has its own relaxations, and any other method is a single point on those of r²SCAN+rVV10. A barrier is its top over the starting state, so it leaves out the larger climb from any lower structure on the way. On a free path the rows of atoms needn't reverse in step, so its barrier depends on the cell's size. The main method is r²SCAN+rVV10. The other methods have only the saddle that is highest in the main one. Barriers have no measured values. The nearest checks against measurements follow, for r²SCAN+rVV10. The steepest slope of a uniform reversal's energy against its polarisation, on the route where it's least, against the coercive fields along c of (111) HfO2 films with Ce, Y or Zr: 7.7 times as large on 5 values (mark 50%). This missed our marks. Films switch by nuclei and moving walls."], "members": [{"member": "Hf0.5Zr0.5O2", "r²SCAN+rVV10": 51.5, "r²SCAN": 49.1, "PBEsol": 49.6, "LDA": 48.4, "HSE06": 47.3}, {"member": "HfO2", "r²SCAN+rVV10": 62.3, "PBEsol": 59.9, "LDA": 59.4}, {"member": "ZrO2", "note": "Its rows are in step at its top.", "r²SCAN+rVV10": 36.0, "r²SCAN": 34.5, "PBEsol": 36.3, "LDA": 33.8, "HSE06": 34.5}]}, {"quantity": "the polarisation that reverses by the tetragonal structure, in μC/cm²", "methods_and_checks": ["DFT, from structures that the learned potential PET-MAD proposed. Each semilocal functional has its own relaxations, and any other method is a single point on those of r²SCAN+rVV10. The nearest checks against measurements follow, for r²SCAN+rVV10. The polarisation by the tetragonal route, against spontaneous ones inferred from Y-doped HfO2 films: 12% off on 3 values (mark 20%). This met our marks. That polarisation, against √3 times the remanent one of (111) HfO2 films with Ce, Y or Zr: 2.1 times as large on 5 values (mark 20%); the changes are 46% off; 2 of 2 go the right way. This missed our marks. A remanent value counts only the part of a film that is polar and switches."], "members": [{"member": "Hf0.5Zr0.5O2", "r²SCAN+rVV10": 53.1, "r²SCAN": 51.0, "PBEsol": 54.0, "LDA": 56.3}, {"member": "HfO2", "r²SCAN+rVV10": 53.6, "r²SCAN": 51.4, "PBEsol": 54.1, "LDA": 56.7}, {"member": "ZrO2", "r²SCAN+rVV10": 53.0, "r²SCAN": 50.7, "PBEsol": 54.0, "LDA": 56.1}], "agreement": {"margin": 0.3, "all methods": {"on_each_member's_sign": {"agree": 3, "disagree": 0}, "on_each_pair's_order": {"agree": 0, "disagree": 0, "too_close_to_tell": 3}}, "r²SCAN against r²SCAN+rVV10": {"on_each_member's_sign": {"agree": 3, "disagree": 0}, "on_each_pair's_order": {"agree": 2, "disagree": 0, "too_close_to_tell": 1}, "mean_difference": -2.2, "mean_absolute_difference_as_percent_of_the_mean_size": 4.1, "mean_absolute_difference_in_changes_between_members_as_percent_of_their_mean_size": 33.3}, "PBEsol against r²SCAN+rVV10": {"on_each_member's_sign": {"agree": 3, "disagree": 0}, "on_each_pair's_order": {"agree": 0, "disagree": 0, "too_close_to_tell": 3}, "mean_difference": 0.8, "mean_absolute_difference_as_percent_of_the_mean_size": 1.5, "mean_absolute_difference_in_changes_between_members_as_percent_of_their_mean_size": 83.3}, "LDA against r²SCAN+rVV10": {"on_each_member's_sign": {"agree": 3, "disagree": 0}, "on_each_pair's_order": {"agree": 2, "disagree": 0, "too_close_to_tell": 1}, "mean_difference": 3.13, "mean_absolute_difference_as_percent_of_the_mean_size": 5.9, "mean_absolute_difference_in_changes_between_members_as_percent_of_their_mean_size": 16.7}}}, {"quantity": "the polarisation that reverses across the cation planes, in μC/cm²", "methods_and_checks": ["DFT, from structures that the learned potential PET-MAD proposed. Each semilocal functional has its own relaxations, and any other method is a single point on those of r²SCAN+rVV10. The nearest checks against measurements follow, for r²SCAN+rVV10. The polarisation by the tetragonal route, against spontaneous ones inferred from Y-doped HfO2 films: 12% off on 3 values (mark 20%). This met our marks. That polarisation, against √3 times the remanent one of (111) HfO2 films with Ce, Y or Zr: 2.1 times as large on 5 values (mark 20%); the changes are 46% off; 2 of 2 go the right way. This missed our marks. A remanent value counts only the part of a film that is polar and switches."], "members": [{"member": "Hf0.5Zr0.5O2", "r²SCAN+rVV10": 67.0, "r²SCAN": 68.4, "PBEsol": 66.7, "LDA": 66.6}, {"member": "HfO2", "r²SCAN+rVV10": 67.6, "r²SCAN": 68.9, "PBEsol": 67.3, "LDA": 67.0}, {"member": "ZrO2", "r²SCAN+rVV10": 66.2, "r²SCAN": 67.7, "PBEsol": 65.9, "LDA": 65.9}], "agreement": {"margin": 0.3, "all methods": {"on_each_member's_sign": {"agree": 3, "disagree": 0}, "on_each_pair's_order": {"agree": 3, "disagree": 0}}, "r²SCAN against r²SCAN+rVV10": {"on_each_member's_sign": {"agree": 3, "disagree": 0}, "on_each_pair's_order": {"agree": 3, "disagree": 0}, "mean_difference": 1.4, "mean_absolute_difference_as_percent_of_the_mean_size": 2.1, "mean_absolute_difference_in_changes_between_members_as_percent_of_their_mean_size": 14.3}, "PBEsol against r²SCAN+rVV10": {"on_each_member's_sign": {"agree": 3, "disagree": 0}, "on_each_pair's_order": {"agree": 3, "disagree": 0}, "mean_difference": -0.3, "mean_absolute_difference_as_percent_of_the_mean_size": 0.4, "mean_absolute_difference_in_changes_between_members_as_percent_of_their_mean_size": 0.0}, "LDA against r²SCAN+rVV10": {"on_each_member's_sign": {"agree": 3, "disagree": 0}, "on_each_pair's_order": {"agree": 3, "disagree": 0}, "mean_difference": -0.433, "mean_absolute_difference_as_percent_of_the_mean_size": 0.6, "mean_absolute_difference_in_changes_between_members_as_percent_of_their_mean_size": 21.4}}}]}